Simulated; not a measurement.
{"formula": "Ca3ScSn12", "space_group": "P4/mmm", "property": "plasma frequency and Fermi velocity", "method": {"name": "r²SCAN", "program": "The DFT code and BoltzTraP2 26.3.1", "known_error": "In our tests on 28 metals, its plasma frequencies missed the measured ones by 13% in the median and were mostly too high, most of all in the magnets Fe and FeSn, at 1.7 and 2.6 times the measured."}, "notes": ["BoltzTraP2 interpolated the bands from 13357 irreducible k-points. The sums over the Fermi surface are at 300 K, without spin–orbit coupling. The plasma frequency is Drude's, unscreened. All electrons are taken to have one mean free path λ, which isn't calculated. Correlations that make electrons heavier are left out.", "The remaining notes are on the crystal's structure and ground state.", "r²SCAN puts grey tin, the reference for Sn, about 0.1 eV per atom too far below white tin, the metal (against the real difference in Mehl et al., arXiv:2010.07168). So a metal's formation energy can be about 0.1 eV too high for each Sn atom, as our fit to measured intermetallics also finds, with a wide scatter. That changes its energy above the hull only where elemental Sn is a competing phase."], "structure": {"cell": {"a": 4.714, "c": 18.718}, "sites": [["Ca", "1a", 0, 0, 0], ["Ca", "2g", 0, 0, 0.2551], ["Sc", "1b", 0, 0, 0.5], ["Sn", "1c", 0.5, 0.5, 0], ["Sn", "1d", 0.5, 0.5, 0.5], ["Sn", "2h", 0.5, 0.5, 0.2527], ["Sn", "4i", 0, 0.5, 0.1268], ["Sn", "4i", 0, 0.5, 0.3817]], "relaxed_in": "r²SCAN", "starting_structure": "a calculated one from the Alexandria database"}, "values": {"plasma_frequency_eV": 4.57, "rms_fermi_velocity_1e5_m_per_s": 7.65, "resistivity_times_mean_free_path_1e-16_ohm_m2": 19.5, "lowest_plasma_frequency_eV": 4.33, "highest_plasma_frequency_eV": 4.68, "resistivity_times_mean_free_path_along_best_axis_1e-16_ohm_m2": 18.7, "resistivity_times_mean_free_path_along_worst_axis_1e-16_ohm_m2": 21.3}, "ground_state": {"method": "r²SCAN", "program": "dft", "energy_above_hull_meV_per_atom": 71, "magnetic_order": "none"}, "notes_on_the_results": {"notes": ["The plasma frequency is 4.68 eV in the ab plane and 4.33 along c, with a root mean square of 4.57. On their own k-mesh, these sums have 0.35 states per eV and atom at the Fermi level.", "The resistivity times λ is 18.7 × 10⁻¹⁶ Ω m² in the ab plane and 21.3 along c, with a harmonic mean of 19.5."]}, "run_times": {"this_property": ["r²SCAN single point with band energies, 28 runs (16 atoms, 144 k-points): from 11 s (bands at 30 k-points) to 2.0 min (bands at 1,484 k-points) on 16 vCPUs, summing to 36 min.", "BoltzTraP2, band interpolation and Boltzmann transport, 6 runs (16 atoms, 9 bands): from 5 s (30 irreducible k-points) to 46 s (2,400 irreducible k-points) on 4 vCPUs (Intel Xeon), summing to 89 s.", "BoltzTraP2, band interpolation and Boltzmann transport, 2 runs (16 atoms, 9 bands): 3.2 min (6,468 irreducible k-points) and 17 min (13,357 irreducible k-points) on 32 vCPUs (Intel Xeon).", "Together these used 21 vCPU-hours."]}}